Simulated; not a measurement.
{"formula": "YZn2Si2", "space_group": "I4/mmm", "property": "orbital make-up of the electronic states", "method": {"name": "r²SCAN, with Löwdin's projections of the states", "program": "our DFT code", "known_error": "In our tests on 61 crystals, our DFT code and VASP agreed within 0.05 eV on a centre and 1 point on a share nine times in ten, but another choice of orbitals often changes a share by 10 to 60% of itself, and typically moves a centre by 0.1 eV, or by 0.3 for an early metal's d and 0.7 for a metal's p."}, "notes": ["Our DFT code projects the states on free atoms' orbitals, made orthogonal by Löwdin's method, and our own script averages over energy, so counts and shares are approximate.", "A shell's centre is the mean energy of the middle 80% of its filled states, over all its element's atoms, and its marks are the means around their 10% and 90% points. Its count includes its share of the bonds, so a formally empty shell has one too.", "In our tests against measurement (in arXiv:1505.05245 and arXiv:2007.11150), r²SCAN put the d states of Zn and Cd 1.6 to 3.2 eV too high.", "Energies are from the Fermi level, and states are counted down to −17 eV. A shell may have gaps between its marks, so its centre is a mean and needn't be a level. Weight in a distant band can pull a mark far out, and the centre too.", "Densities of states are of both spins, and are converged to about 5%, except beside narrow peaks and in dips. Those at the Fermi level are averaged over about 0.1 eV, so beside a steep edge they take in its tail.", "The rest of the states lies in shells that aren't named, such as most elements' outer s, or in no orbital, as between the atoms. Most metals' empty p shells aren't projected on, so their neighbours' counts and shares take in part of that weight.", "The d shell of Y is wide enough to take in part of the neighbours' states, so its weight in the filled states and at the Fermi level can be too high."], "values": {"filled_shells": {"Y 4d": {"electrons_per_atom": 2.4, "centre_eV": -3.06, "lower_mark_eV": -8.7, "upper_mark_eV": -0.3}, "Zn 3d": {"electrons_per_atom": 9.9, "centre_eV": -8.3, "lower_mark_eV": -8.8, "upper_mark_eV": -7.9}, "Si 3p": {"electrons_per_atom": 3.5, "centre_eV": -4.11, "lower_mark_eV": -8.1, "upper_mark_eV": -1.4}}, "states_at_the_fermi_level_per_eV_per_atom": 0.32, "mean_states_per_eV_per_atom_in_ranges_from_the_fermi_level": {"−1.5 to 0 eV": 0.28, "−0.3 to 0 eV": 0.38, "0 to 0.3 eV": 0.27, "0 to 1.5 eV": 0.41}, "shares_at_the_fermi_level_percent": {"Y 4d": 34, "Si 3p": 34, "Zn 3d": 2, "the rest": 31}, "states_at_the_fermi_level_per_eV_per_atom_of_its_element": {"Y 4d": 0.53, "Zn 3d": 0.016, "Si 3p": 0.27}}, "structure": {"cell": {"a": 4.012, "c": 10.758}, "sites": [["Y", "2a", 0, 0, 0], ["Zn", "4d", 0, 0.5, 0.25], ["Si", "4e", 0, 0, 0.3904]], "relaxed_in": "r²SCAN", "starting_structure": "a calculated one from the Alexandria database"}, "ground_state": {"method": "r²SCAN", "program": "our DFT code", "energy_above_hull_meV_per_atom": 95, "magnetic_order": "none"}, "notes_on_the_results": {"notes": ["Within 1.5 eV of the Fermi level the density of states, per eV and atom and averaged over about 0.1 eV, is highest (0.63) at +1.35 eV. Within 1.5 eV of the Fermi level it is lowest (0.17) at −0.90 eV."]}, "run_times": {"this_property": ["Our DFT code, r²SCAN single point with density of states (5 atoms, 10×10×10 k-mesh, 18×18×18 k-mesh for the density of states): 11 s on 16 vCPUs (Intel Xeon)."]}}